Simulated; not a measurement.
{"material": "amorphous Zn₆₉W₁₉Sn₁₂ oxide", "nominal_atomic_percent": {"O": 60.0, "Sn": 4.8, "W": 7.6, "Zn": 27.6}, "how_its_cells_were_made": "The learned potential PET-MAD-S 1.6 cooled 6 melts of about 101 atoms (starting temperature 2300 to 3800 K) at 51 to 83 K/ps, with its pressure corrected to DFT's, to 45% of their starting temperature, and then to 300 K in a few ps. VASP, in r²SCAN+rVV10 without spin, then relaxed each glass's atoms and volume at 0 K. Springs kept the hot anions from pairing. So fast a quench leaves more disorder than a real glass has, and the composition may really crystallise or unmix.", "cell": "Number 5 of 6. One cell's values scatter about the glass's.", "atoms_in_the_cell": {"O": 58, "Sn": 5, "W": 7, "Zn": 27}, "structure": {"method": "A learned potential's quench, last relaxed in r²SCAN+rVV10 by our DFT code.", "cubic_cell_side_angstrom": 10.775, "positions_angstrom": {"O": [[9.7, 3.8, 1.49], [3.65, 5.42, 0.92], [9.74, 1.08, 7.4], [2.32, 10.63, 7.01], [6.54, 6.05, 1.16], [10.25, 8.99, 7.75], [3.14, 5.19, 8.18], [5.31, 8.44, 2.12], [4.33, 3.03, 2.72], [7.06, 3.68, 2.2], [3.47, 6.47, 3.22], [2.1, 9.4, 3.5], [5.16, 10.31, 9.55], [7.92, 9.87, 2.39], [0.89, 0.56, 9.57], [6.67, 1.39, 0.6], [5.35, 0.09, 6.36], [7.5, 9.35, 8.22], [2.08, 3.19, 10.73], [1.62, 0.6, 1.76], [2.76, 4.81, 5.2], [8.75, 4.08, 7.2], [3.93, 2.24, 5.51], [3.8, 2.16, 8.65], [7.95, 10.42, 5.6], [4.93, 8.27, 7.66], [1.53, 3.57, 2.73], [1.21, 2.92, 6.91], [4.57, 0.34, 3.67], [0.51, 6.32, 3.13], [5.05, 6.07, 5.62], [7.48, 8.83, 10.69], [8.81, 6.63, 9.11], [6.83, 1.83, 8.41], [10.13, 0.79, 2.5], [8.53, 5.0, 4.05], [6.53, 2.68, 5.67], [6.81, 1.34, 3.63], [8.16, 4.27, 10.02], [9.67, 7.44, 5.39], [0.85, 6.08, 0.35], [3.92, 8.44, 5.08], [2.6, 8.31, 0.96], [1.66, 1.37, 4.43], [6.32, 5.24, 8.1], [9.33, 2.28, 4.48], [10.4, 10.13, 4.5], [5.33, 3.75, 10.44], [8.77, 7.03, 2.49], [2.06, 6.93, 6.24], [9.21, 1.14, 10.67], [4.02, 1.24, 0.5], [0.14, 5.78, 7.93], [1.81, 7.91, 9.1], [10.55, 8.91, 0.1], [5.4, 7.37, 10.02], [10.54, 3.72, 9.33], [0.04, 4.9, 5.39]], "Sn": [[7.24, 8.04, 1.82], [5.4, 1.73, 9.81], [5.29, 4.39, 1.6], [8.62, 0.35, 3.85], [1.63, 4.86, 6.88]], "W": [[3.51, 6.63, 4.99], [1.04, 0.04, 3.46], [5.95, 8.83, 9.06], [1.22, 7.8, 10.75], [9.97, 6.07, 4.31], [5.39, 1.28, 5.08], [9.3, 4.93, 8.68]], "Zn": [[10.14, 1.82, 9.12], [0.59, 10.59, 7.77], [0.05, 0.24, 0.56], [7.59, 3.27, 4.1], [2.52, 1.37, 9.92], [0.72, 7.62, 7.43], [9.09, 8.54, 9.32], [2.74, 1.72, 7.06], [6.72, 3.53, 7.43], [0.45, 4.05, 0.37], [9.33, 9.21, 6.05], [7.81, 0.53, 7.36], [3.76, 9.53, 6.66], [4.74, 6.1, 7.61], [4.04, 9.28, 3.28], [8.37, 5.21, 1.91], [2.04, 5.42, 2.22], [2.8, 3.17, 4.18], [3.41, 4.22, 9.8], [7.91, 10.66, 0.57], [10.5, 2.84, 2.99], [5.36, 1.24, 2.06], [6.54, 5.51, 9.96], [4.32, 7.26, 0.95], [10.18, 2.58, 6.2], [8.21, 2.74, 0.6], [2.71, 2.33, 1.6]]}}, "density": {"method": "The volume that VASP's r²SCAN+rVV10 gave after the learned potential's quench.", "known_error": "It was 4% from the measured density (root mean square) in 45 oxide glasses and dense films.", "g_per_cm3": 6.07}, "thermal_conductivity": {"method": "Calculated by the harmonic theory of Allen and Feldman, in r²SCAN+rVV10 without spin, by our plane-wave PAW DFT code. That relaxed the cell's atoms again at its volume, to 0.003 eV/Å, and found its force constants by perturbation theory, at 500 eV and Γ. They were interpolated to 4×4×4 wavevectors, with the long-ranged forces of the Born charges. A mode's diffusivity sums its couplings to the others by the heat flux, and we gave that sum's delta function a Gaussian's standard deviation of 0.97 meV, which is four spacings of the lower half of the modes. The modes have Bose–Einstein statistics, and the structure is frozen at every temperature. Anharmonicity, the long free paths of sound waves, any electrons' heat and a film's interfaces are left out.", "known_error": "It usually reads low, and it failed its check on films. For about 55 bulk oxide glasses at room temperature, it gave a median 0.8 of the measured value, and 0.65 to 1.1 for eight in ten. About a quarter of those were measured as diffusivities, which we multiplied by our own heat capacities. For 19 oxide and nitride films the median was 0.8 too, but that range was 0.5 to 1.6, and it predicted the changes between one laboratory's films no better than assuming none. In–Zn and In–Ga–Zn oxides read 0.45 to 0.75, and no oxide of Hf or Zr could be checked. Other temperatures are nearly unchecked, and the cold values can be much lower still, as Si₃N₄'s was at 100 K.", "at_300_k_w_per_m_k": 0.635, "along_x_y_and_z_at_300_k_w_per_m_k": [0.665, 0.632, 0.609], "by_temperature_w_per_m_k": {"100 K": 0.384, "150 K": 0.489, "200 K": 0.558, "250 K": 0.603, "300 K": 0.635, "400 K": 0.675, "500 K": 0.696, "600 K": 0.709}}, "dielectric_response": {"method": "Perturbation theory in r²SCAN+rVV10 by our DFT code, on a shifted 2×2×2 mesh, with the ions' part from the harmonic modes at Γ. One soft mode can dominate that part in a cell.", "known_error": "These weren't themselves checked against measurements. In 356 oxide cells both constants were a median 2% above those of a method in VASP, whose static constant erred by about 25% against measured oxides. That one was 1.6 to 1.8 times too high for five of nine films with much La or Zr, and only 0.4 to 0.6 of the four highest measured constants, those of Nb₂O₅, SrTa₂O₆, LaLuO₃ and a bismuth borate.", "electronic_dielectric_constant": 3.97, "static_dielectric_constant": 12.0, "mean_born_charges_e": {"O": -1.97, "Sn": 3.95, "W": 4.9, "Zn": 2.23}}, "run_times": ["r²SCAN+rVV10 relaxation, perturbation theory with a field and Allen–Feldman sums in our DFT code (97 atoms): 538 s on 16 vCPUs (AMD EPYC)."]}